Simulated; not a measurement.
{"material": "amorphous Sc₀.₉Hf₀.₁O₁.₅₅ on monolayer MoS₂", "family": "amorphous insulators on monolayer channels", "design": {"channel": "MoS2", "host": "Sc", "guest": "Hf", "share": 0.1, "nitrogen": 0}, "what": "one periodic stack of amorphous Sc₀.₉Hf₀.₁O₁.₅₅ and monolayer MoS₂, with two interfaces", "formula": "Hf5Mo12Sc42H8O77S24", "method": "A stack is periodic, with one perfect trigonal prismatic sheet of 12 formula units between the two faces of a film of the insulator. The film was melted and quenched alone by the learned potential PET-MAD, with every mass set to 25 u, and four hydrogens on each face, which extra anions balance (two H₂O in an oxide). Restraints kept it within 21 Å, the anions apart, and each hydrogen on an anion near its face. That potential, with D3's dispersion, laid the sheet on the film and set the stack's height. Then r²SCAN+rVV10 relaxed its atoms for up to about eight steps at Γ, and r²SCAN at one other k-point lined up the sheet and the film's middle by the potentials at their atoms. The insulator's edges are medians over 6 cells of the glass alone, which PET-MAD quenched and r²SCAN relaxed. They are from PBE0 with 1/ε∞ of exact exchange, in one snapshot of PET-MAD's zero-point and 300 K vibrations. The sheet is cut from the 2H crystal, as r²SCAN+rVV10 relaxes that. Its edges are the free sheet's in HSE06, each moved as spin–orbit coupling moves r²SCAN's. The code is our DFT code, but for the crystal, the spin–orbit shifts and the glass's ε∞, which are VASP's.", "check_against_measurements": {"summary": "This method failed its check, against 20 barriers for holes by photoemission on MoS₂ and WS₂ of one or more layers. A change of insulator was 1.31 eV off (root mean square), where 0.5 was allowed and predicting no change gives 1.28. The values were 1.0 eV off, and the worst, one each of TiO₂ and ZnO, 2.5 eV. Three changes of channel on silica were 0.95 eV off, against 0.57. Six conduction edges by internal photoemission were from 0.4 eV too low to 1.4 eV too high. These figures are from before hydrogen was tethered to the anions in the melt. The channel's gap, which the barrier for electrons subtracts, is unchecked, as are the density, the permittivity and the bonds.", "properties": {}}, "caveats": ["The barriers rest on the dipoles of the film's faces, which the potential and the assumed amount of hydrogen set, and the standard errors leave that out. The potential feels no long-range field, and nothing keeps a film unpolarised. So a stack's barriers are for the film's middle, between faces whose own can differ by 2 eV. An insulator that is grown on a sheet may meet it quite differently, and its screening of the sheet's gap isn't included.", "A stack has a gap if r²SCAN gives it over 0.3 eV at its one k-point. The others are averaged in, and the mean is unsound if they are the majority.", "By our own rule, a cell is partly crystallised if its cations' strongest Bragg peak is over half a perfect crystal's. Glassy ones have 0.15 to 0.4 of it, and some lie between.", "The hybrid's gaps of these glasses can miss those of real films by about 2 eV either way. Silica's is 9.9 eV against a measured 8.9 (Afanas'ev and Stesmans, 2000).", "The quick quench leaves defects in some films, such as molecules of water, or silicon with under four anions."], "this_stack": {"electron_barrier_ev": 3.262, "hole_barrier_ev": 0.497, "r2scan_gap_at_one_k_point_ev": 1.815}, "mean_of_all_stacks": {"electron_barrier_ev": 2.946, "hole_barrier_ev": 0.813, "percent_with_a_gap": 100.0}, "partly_crystallised": false, "strongest_bragg_peak_of_the_cations": 0.29, "closest_pair_across_without_hydrogen": {"atoms": "S–O", "angstrom": 2.66}, "hydrogens_on_no_anion": 0, "oxygens_with_two_or_more_hydrogens": 0, "quench_ps": 13.8, "structure_from_learned_potential": {"lattice_angstrom": [[11.0, 0.0, 0.0], [-5.5, 9.526, 0.0], [0.0, 0.0, 22.243]], "sites_fractional": [["Mo", 0.1637, 0.6135, 0.0592], ["S", 0.8276, 0.2775, 0.9915], ["S", 0.8284, 0.2798, 0.1307], ["Mo", 0.329, 0.9479, 0.0611], ["S", 0.9958, 0.6136, 0.9902], ["S", 0.9982, 0.6149, 0.1291], ["Mo", 0.1624, 0.113, 0.061], ["S", 0.8326, 0.7836, 0.9907], ["S", 0.8293, 0.777, 0.1306], ["Mo", 0.3314, 0.4464, 0.0576], ["S", 0.9959, 0.1128, 0.9915], ["S", 0.9991, 0.1164, 0.1321], ["Mo", 0.4971, 0.7789, 0.0606], ["S", 0.1614, 0.4454, 0.989], ["S", 0.1682, 0.4479, 0.1277], ["Mo", 0.4933, 0.2783, 0.0596], ["S", 0.1627, 0.9472, 0.9913], ["S", 0.1623, 0.9473, 0.1315], ["Mo", 0.6622, 0.6141, 0.0584], ["S", 0.3274, 0.2756, 0.9889], ["S", 0.3293, 0.2818, 0.1295], ["Mo", 0.8328, 0.9474, 0.0628], ["S", 0.4972, 0.6158, 0.9887], ["S", 0.4961, 0.6116, 0.1291], ["Mo", 0.6613, 0.1119, 0.0621], ["S", 0.3312, 0.7826, 0.9901], ["S", 0.3298, 0.7792, 0.1295], ["Mo", 0.8286, 0.4465, 0.0602], ["S", 0.4955, 0.113, 0.992], ["S", 0.4949, 0.1147, 0.1313], ["Mo", 0.9975, 0.7812, 0.0606], ["S", 0.6617, 0.4453, 0.9894], ["S", 0.6583, 0.4469, 0.1267], ["Mo", 0.9967, 0.2794, 0.0609], ["S", 0.6672, 0.9452, 0.9943], ["S", 0.6626, 0.9454, 0.1321], ["Sc", 0.2195, 0.1127, 0.5872], ["O", 0.7696, 0.0461, 0.6475], ["O", 0.9144, 0.352, 0.8504], ["Sc", 0.8003, 0.8874, 0.6963], ["Sc", 0.2676, 0.4526, 0.82], ["O", 0.9297, 0.6445, 0.4265], ["Sc", 0.3631, 0.2551, 0.8496], ["Sc", 0.6414, 0.0808, 0.7045], ["O", 0.0275, 0.4399, 0.23], ["O", 0.6853, 0.5904, 0.3638], ["Sc", 0.5021, 0.298, 0.6975], ["O", 0.2024, 0.3258, 0.3639], ["Sc", 0.424, 0.7651, 0.7245], ["O", 0.9685, 0.1161, 0.4331], ["O", 0.0014, 0.3685, 0.4446], ["O", 0.8338, 0.788, 0.7685], ["Sc", 0.629, 0.5963, 0.5847], ["O", 0.9513, 0.0891, 0.7325], ["O", 0.6208, 0.0874, 0.5635], ["O", 0.1195, 0.9449, 0.5131], ["O", 0.2285, 0.7947, 0.2657], ["O", 0.2395, 0.6989, 0.4238], ["O", 0.4381, 0.8667, 0.8107], ["O", 0.677, 0.2729, 0.6715], ["Sc", 0.6726, 0.8989, 0.377], ["O", 0.1911, 0.5796, 0.8382], ["O", 0.9916, 0.9742, 0.6211], ["O", 0.6088, 0.4843, 0.4957], ["O", 0.3316, 0.0424, 0.3493], ["O", 0.4156, 0.8179, 0.5466], ["O", 0.5442, 0.2862, 0.3881], ["Sc", 0.6103, 0.633, 0.4456], ["O", 0.0677, 0.9418, 0.3818], ["O", 0.5535, 0.6888, 0.5235], ["Sc", 0.7458, 0.2875, 0.5864], ["Sc", 0.9344, 0.9511, 0.4967], ["Sc", 0.1515, 0.4007, 0.2862], ["O", 0.6026, 0.0311, 0.8947], ["O", 0.7786, 0.8218, 0.4339], ["Sc", 0.8447, 0.8123, 0.858], ["O", 0.2334, 0.9231, 0.6098], ["O", 0.2086, 0.7595, 0.7441], ["O", 0.4336, 0.0477, 0.4593], ["O", 0.4279, 0.4528, 0.8653], ["Sc", 0.833, 0.1878, 0.4781], ["O", 0.1585, 0.2626, 0.6491], ["O", 0.4151, 0.1863, 0.5562], ["Sc", 0.7673, 0.427, 0.8222], ["Hf", 0.5348, 0.0904, 0.3701], ["O", 0.6615, 0.4607, 0.748], ["Sc", 0.338, 0.2494, 0.3479], ["Sc", 0.3256, 0.4536, 0.6824], ["O", 0.6594, 0.7619, 0.6343], ["O", 0.6341, 0.8792, 0.7406], ["O", 0.4726, 0.1106, 0.742], ["O", 0.3009, 0.1449, 0.672], ["O", 0.028, 0.6159, 0.5465], ["Sc", 0.6474, 0.9172, 0.8311], ["Sc", 0.5172, 0.0934, 0.8279], ["O", 0.4876, 0.7002, 0.4047], ["Sc", 0.8392, 0.2965, 0.2683], ["O", 0.9337, 0.5473, 0.7636], ["Sc", 0.0086, 0.1022, 0.3447], ["Sc", 0.3483, 0.7121, 0.3449], ["Sc", 0.1011, 0.5015, 0.5837], ["O", 0.6924, 0.0741, 0.4131], ["O", 0.2598, 0.5886, 0.6605], ["Sc", 0.5199, 0.2771, 0.4806], ["Sc", 0.1551, 0.2995, 0.4612], ["O", 0.3644, 0.3167, 0.7586], ["O", 0.6439, 0.2096, 0.2997], ["Sc", 0.0979, 0.5316, 0.728], ["O", 0.1422, 0.5574, 0.3296], ["O", 0.8435, 0.7342, 0.5389], ["O", 0.3105, 0.0311, 0.8585], ["O", 0.4812, 0.3852, 0.2869], ["Sc", 0.0006, 0.7626, 0.7539], ["O", 0.2323, 0.4826, 0.5171], ["Sc", 0.6725, 0.417, 0.3238], ["Sc", 0.1638, 0.942, 0.2966], ["O", 0.1725, 0.1246, 0.2884], ["Hf", 0.9638, 0.1431, 0.609], ["Sc", 0.5897, 0.5685, 0.8084], ["O", 0.9421, 0.712, 0.6688], ["O", 0.9557, 0.2212, 0.2973], ["O", 0.4846, 0.45, 0.6429], ["O", 0.9709, 0.4537, 0.6574], ["O", 0.3001, 0.2159, 0.4421], ["O", 0.4604, 0.9196, 0.6668], ["O", 0.8114, 0.0137, 0.5345], ["O", 0.3622, 0.5761, 0.2765], ["Sc", 0.8193, 0.5003, 0.6821], ["Sc", 0.0247, 0.793, 0.5876], ["O", 0.0962, 0.1705, 0.5355], ["Sc", 0.3684, 0.6738, 0.488], ["O", 0.7373, 0.3263, 0.4943], ["O", 0.6404, 0.7414, 0.8572], ["Sc", 0.6216, 0.8917, 0.5794], ["Sc", 0.9344, 0.184, 0.8093], ["Hf", 0.1586, 0.1582, 0.7339], ["O", 0.855, 0.0047, 0.8547], ["O", 0.508, 0.9063, 0.3334], ["O", 0.8851, 0.4549, 0.3373], ["Sc", 0.4156, 0.9956, 0.5539], ["O", 0.1331, 0.3744, 0.7498], ["O", 0.0456, 0.7813, 0.8522], ["Sc", 0.2999, 0.9623, 0.6964], ["O", 0.978, 0.7555, 0.2913], ["O", 0.7449, 0.4811, 0.5955], ["O", 0.4218, 0.5854, 0.7579], ["O", 0.7683, 0.5888, 0.8581], ["O", 0.5639, 0.2851, 0.8503], ["Hf", 0.0352, 0.5421, 0.4071], ["Sc", 0.0193, 0.5998, 0.2661], ["O", 0.797, 0.4742, 0.2427], ["O", 0.8283, 0.9123, 0.3257], ["O", 0.9324, 0.2927, 0.5644], ["Sc", 0.2407, 0.773, 0.8364], ["Sc", 0.2359, 0.0089, 0.4398], ["O", 0.7204, 0.1331, 0.789], ["Hf", 0.8753, 0.7633, 0.3644], ["Sc", 0.8292, 0.5495, 0.5094], ["O", 0.1435, 0.9712, 0.7527], ["O", 0.1557, 0.217, 0.8295], ["H", 0.2946, 0.8188, 0.2333], ["H", 0.4717, 0.4666, 0.2787], ["H", 0.7576, 0.4777, 0.2044], ["H", 0.4123, 0.6166, 0.2397], ["H", 0.005, 0.4355, 0.8584], ["H", 0.2204, 0.9943, 0.8384], ["H", 0.6871, 0.1102, 0.9103], ["H", 0.9799, 0.6911, 0.8701]]}, "structure_after_r2scan": {"lattice_angstrom": [[11.0, 0.0, 0.0], [-5.5, 9.526, 0.0], [0.0, 0.0, 22.243]], "sites_fractional": [["Mo", 0.1612, 0.5994, 0.0589], ["S", 0.8259, 0.2646, 0.9914], ["S", 0.8265, 0.267, 0.1313], ["Mo", 0.3266, 0.9335, 0.0606], ["S", 0.9934, 0.5995, 0.9891], ["S", 0.9964, 0.6018, 0.1292], ["Mo", 0.1602, 0.1001, 0.0606], ["S", 0.8302, 0.7713, 0.9893], ["S", 0.8264, 0.764, 0.1301], ["Mo", 0.3288, 0.4335, 0.0571], ["S", 0.9937, 0.1001, 0.9908], ["S", 0.9957, 0.1017, 0.132], ["Mo", 0.4947, 0.7664, 0.0598], ["S", 0.1589, 0.4314, 0.9882], ["S", 0.1661, 0.4344, 0.1283], ["Mo", 0.492, 0.2652, 0.0593], ["S", 0.1609, 0.9342, 0.9902], ["S", 0.1597, 0.9333, 0.1311], ["Mo", 0.6604, 0.6012, 0.0575], ["S", 0.3256, 0.2629, 0.988], ["S", 0.3276, 0.2687, 0.1294], ["Mo", 0.8289, 0.9344, 0.0621], ["S", 0.4948, 0.6025, 0.9875], ["S", 0.4941, 0.5985, 0.1285], ["Mo", 0.6589, 0.0985, 0.0618], ["S", 0.3282, 0.7687, 0.9887], ["S", 0.3272, 0.765, 0.1295], ["Mo", 0.8268, 0.4336, 0.0599], ["S", 0.4929, 0.0989, 0.9912], ["S", 0.4917, 0.1002, 0.1314], ["Mo", 0.9946, 0.7672, 0.0597], ["S", 0.66, 0.4321, 0.9884], ["S", 0.6564, 0.4339, 0.1266], ["Mo", 0.9947, 0.2667, 0.0609], ["S", 0.664, 0.9333, 0.9926], ["S", 0.6594, 0.9313, 0.1319], ["Sc", 0.2211, 0.1166, 0.5867], ["O", 0.7713, 0.0476, 0.6479], ["O", 0.9089, 0.3546, 0.8522], ["Sc", 0.7985, 0.889, 0.6966], ["Sc", 0.2628, 0.4569, 0.8219], ["O", 0.9308, 0.6492, 0.4256], ["Sc", 0.3583, 0.2546, 0.8477], ["Sc", 0.6398, 0.0831, 0.7027], ["O", 0.0314, 0.444, 0.2301], ["O", 0.6876, 0.5956, 0.3623], ["Sc", 0.4992, 0.3001, 0.6966], ["O", 0.2077, 0.3301, 0.3642], ["Sc", 0.4202, 0.7668, 0.725], ["O", 0.9724, 0.1209, 0.4331], ["O", 0.0042, 0.373, 0.4444], ["O", 0.8309, 0.789, 0.7696], ["Sc", 0.6276, 0.5984, 0.5837], ["O", 0.948, 0.0888, 0.7343], ["O", 0.6264, 0.0942, 0.5656], ["O", 0.121, 0.9513, 0.5135], ["O", 0.2345, 0.7972, 0.2679], ["O", 0.2424, 0.7069, 0.4236], ["O", 0.4364, 0.8684, 0.8109], ["O", 0.6757, 0.2779, 0.6715], ["Sc", 0.676, 0.9046, 0.3763], ["O", 0.19, 0.5853, 0.8428], ["O", 0.9955, 0.9794, 0.6216], ["O", 0.6095, 0.4897, 0.4952], ["O", 0.3351, 0.046, 0.3506], ["O", 0.4208, 0.8247, 0.5462], ["O", 0.5475, 0.2908, 0.3887], ["Sc", 0.6126, 0.6386, 0.4443], ["O", 0.0705, 0.9459, 0.3819], ["O", 0.5585, 0.6975, 0.5219], ["Sc", 0.7511, 0.2968, 0.5871], ["Sc", 0.9359, 0.9546, 0.4954], ["Sc", 0.1562, 0.4061, 0.2881], ["O", 0.6049, 0.0343, 0.895], ["O", 0.7817, 0.8265, 0.4326], ["Sc", 0.8439, 0.8152, 0.8586], ["O", 0.2339, 0.9267, 0.6097], ["O", 0.2054, 0.7611, 0.7448], ["O", 0.4381, 0.0538, 0.4607], ["O", 0.4228, 0.451, 0.866], ["Sc", 0.8356, 0.1939, 0.4787], ["O", 0.1555, 0.2681, 0.6511], ["O", 0.4195, 0.1917, 0.558], ["Sc", 0.7629, 0.4285, 0.8226], ["Hf", 0.5383, 0.0952, 0.3716], ["O", 0.6567, 0.4629, 0.7488], ["Sc", 0.3417, 0.2517, 0.3486], ["Sc", 0.3241, 0.4554, 0.6841], ["O", 0.6615, 0.7656, 0.6333], ["O", 0.6306, 0.8791, 0.7401], ["O", 0.4713, 0.1136, 0.7413], ["O", 0.2971, 0.1467, 0.6722], ["O", 0.028, 0.6187, 0.5456], ["Sc", 0.6444, 0.917, 0.8304], ["Sc", 0.5174, 0.0948, 0.8267], ["O", 0.4898, 0.7061, 0.4038], ["Sc", 0.843, 0.3008, 0.2705], ["O", 0.9291, 0.55, 0.7635], ["Sc", 0.0124, 0.1055, 0.3449], ["Sc", 0.3507, 0.719, 0.3447], ["Sc", 0.1029, 0.5058, 0.5834], ["O", 0.6958, 0.0789, 0.4137], ["O", 0.2568, 0.5902, 0.6619], ["Sc", 0.522, 0.2813, 0.4817], ["Sc", 0.1584, 0.3031, 0.4617], ["O", 0.3604, 0.3197, 0.7577], ["O", 0.6477, 0.214, 0.3006], ["Sc", 0.0924, 0.5334, 0.7273], ["O", 0.1445, 0.5602, 0.3311], ["O", 0.8455, 0.7404, 0.5378], ["O", 0.3064, 0.0271, 0.8533], ["O", 0.4843, 0.388, 0.2864], ["Sc", 0.9987, 0.7653, 0.7542], ["O", 0.2342, 0.4894, 0.5164], ["Sc", 0.6753, 0.421, 0.3246], ["Sc", 0.1681, 0.9455, 0.2979], ["O", 0.1764, 0.1265, 0.2886], ["Hf", 0.9649, 0.1465, 0.6086], ["Sc", 0.586, 0.5707, 0.809], ["O", 0.9394, 0.7176, 0.6693], ["O", 0.9614, 0.2274, 0.2985], ["O", 0.4825, 0.4534, 0.643], ["O", 0.9668, 0.4586, 0.6561], ["O", 0.3024, 0.2181, 0.4426], ["O", 0.4579, 0.9225, 0.6664], ["O", 0.8156, 0.0198, 0.5341], ["O", 0.3646, 0.5818, 0.2766], ["Sc", 0.8149, 0.5048, 0.6826], ["Sc", 0.0243, 0.7985, 0.5882], ["O", 0.1, 0.177, 0.536], ["Sc", 0.3727, 0.6808, 0.4874], ["O", 0.7402, 0.3323, 0.4949], ["O", 0.6387, 0.743, 0.8586], ["Sc", 0.6258, 0.8958, 0.5781], ["Sc", 0.9312, 0.187, 0.8095], ["Hf", 0.1546, 0.1598, 0.7342], ["O", 0.8522, 0.0071, 0.856], ["O", 0.5117, 0.9129, 0.3332], ["O", 0.8882, 0.4589, 0.3376], ["Sc", 0.4207, 0.0015, 0.5564], ["O", 0.1252, 0.377, 0.7529], ["O", 0.0396, 0.7787, 0.8529], ["Sc", 0.2979, 0.9649, 0.6964], ["O", 0.9822, 0.7593, 0.2911], ["O", 0.7447, 0.488, 0.5953], ["O", 0.4174, 0.5874, 0.76], ["O", 0.7642, 0.5892, 0.8595], ["O", 0.5603, 0.2849, 0.8506], ["Hf", 0.0389, 0.5478, 0.4084], ["Sc", 0.0228, 0.6031, 0.2675], ["O", 0.7999, 0.4779, 0.2429], ["O", 0.8321, 0.9175, 0.325], ["O", 0.9351, 0.2977, 0.5646], ["Sc", 0.238, 0.7786, 0.8369], ["Sc", 0.2387, 0.0105, 0.4405], ["O", 0.7175, 0.1332, 0.7882], ["Hf", 0.8777, 0.7676, 0.3636], ["Sc", 0.8308, 0.5559, 0.5087], ["O", 0.1438, 0.9746, 0.7545], ["O", 0.1532, 0.2184, 0.8296], ["H", 0.3056, 0.824, 0.2374], ["H", 0.4766, 0.4714, 0.281], ["H", 0.7543, 0.4809, 0.2064], ["H", 0.4204, 0.6214, 0.241], ["H", 0.9999, 0.4385, 0.8595], ["H", 0.2311, 0.0012, 0.8231], ["H", 0.6944, 0.1134, 0.9067], ["H", 0.9688, 0.6842, 0.8651]]}, "definitions": "The barrier for holes is the channel's valence edge less the insulator's, and that for electrons is the insulator's conduction edge less the channel's. By our own rule, the glass's valence edge passes over one filled level for every 20 anions, which in oxides usually puts it 0.2 to 0.7 eV under the highest, and with nitrogen can put it further. Its conduction edge passes over up to as many empty levels that are spread over fewer than ten atoms.", "run_times": ["r²SCAN and HSE06 on the channel in our DFT code, 2 runs (3 to 12 atoms): 8 to 30 s each on 16 vCPUs (AMD EPYC, Intel Xeon).", "melt, quench and vibrations of the glass with PET-MAD, 6 runs (102 atoms): 848 to 882 s each on 4 vCPUs (Intel Xeon).", "r²SCAN relaxation of the glass in our DFT code, 6 runs (102 atoms): 96 to 300 s each on 16 vCPUs (AMD EPYC, Intel Xeon).", "levels of the glass in our DFT code, once with HSE06 and twice with dielectric-dependent PBE0, 6 runs (102 atoms): 408 to 604 s each on 16 vCPUs (AMD EPYC, Intel Xeon).", "melt and quench of the film with PET-MAD, 16 runs (132 atoms): 2,021 to 2,594 s each on 4 vCPUs (AMD EPYC).", "relaxation of the sheet on the film with PET-MAD and D3, 16 runs (168 atoms): 514 to 681 s each on 4 vCPUs (AMD EPYC).", "r²SCAN+rVV10 relaxation of the stack in our DFT code, 16 runs (168 atoms): 72 to 140 s each on 16 vCPUs (AMD EPYC, Intel Xeon)."]}